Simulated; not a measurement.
{"formula": "MnCr2VO6", "space_group": "P1", "property": "magnetic ordering temperature, exchange couplings and magnons", "method": {"name": "r²SCAN linear response, with a classical Monte Carlo", "program": "The DFT code and UppASD 6.0.2"}, "notes": ["The spins are turned slightly, with all the electrons free to relax, and the energy is mapped on E = −Σ J e·e over pairs of unit vectors, so a positive J favours parallel spins.", "The response leaves out the U with which the crystal was relaxed.", "The Curie–Weiss temperature is much rougher than an ordering temperature, and can have the wrong sign where couplings compete.", "A coupling's neighbours are the number of such pairs that an atom of its first site has, on average.", "An element's sites are numbered as they come in the structure.", "The remaining notes are on the crystal's structure and ground state.", "In our tests on oxides, the gap in r²SCAN with a U missed measured ones by 0.5 eV on average, and was about as often too wide as too narrow.", "r²SCAN+U can choose the wrong magnetic order, or give one to a crystal that really has none."], "caution": "Some of these results are doubtful; see the notes after them.", "values": {"curie_temperature_K": 231, "mean_field_temperature_K": 342, "curie_weiss_temperature_K": -249, "model_keeps_the_order": true, "magnon_bandwidth_meV": 134, "mean_spins_with_what_they_induce_μB": {"Mn": 4.62, "Cr1": 2.9, "Cr2": 2.86, "V": 1.13}, "chief_couplings": [{"pair": "Cr1–V", "distance_Å": 2.73, "neighbours": 1, "spins": "opposed", "J_meV": -1.6}, {"pair": "Mn–Cr2", "distance_Å": 2.84, "neighbours": 1, "spins": "opposed", "J_meV": -17.1}, {"pair": "Mn–Cr2", "distance_Å": 3.36, "neighbours": 1, "spins": "opposed", "J_meV": -15.2}, {"pair": "Mn–Cr2", "distance_Å": 3.41, "neighbours": 1, "spins": "opposed", "J_meV": -11.0}, {"pair": "Mn–Cr2", "distance_Å": 3.41, "neighbours": 1, "spins": "opposed", "J_meV": -7.3}, {"pair": "Cr2–V", "distance_Å": 2.91, "neighbours": 1, "spins": "opposed", "J_meV": -12.0}, {"pair": "Cr2–V", "distance_Å": 2.94, "neighbours": 1, "spins": "opposed", "J_meV": 0.29}, {"pair": "Mn–Cr1", "distance_Å": 2.94, "neighbours": 1, "spins": "opposed", "J_meV": -17.8}, {"pair": "Mn–Cr1", "distance_Å": 2.96, "neighbours": 1, "spins": "opposed", "J_meV": -15.2}, {"pair": "Mn–Cr1", "distance_Å": 2.99, "neighbours": 1, "spins": "opposed", "J_meV": -16.4}, {"pair": "Mn–V", "distance_Å": 3.6, "neighbours": 2, "spins": "parallel", "J_meV": 11.2}, {"pair": "Mn–V", "distance_Å": 3.78, "neighbours": 2, "spins": "parallel", "J_meV": 17.7}]}, "structure": {"cell": {"a": 5.017, "b": 5.059, "c": 5.446, "alpha": 62.02, "beta": 62.16, "gamma": 60.02}, "sites": [["Mn", "1a", 0, 0, 0], ["Cr", "1a", 0.2889, 0.2879, 0.1253], ["Cr", "1a", 0.7877, 0.7964, 0.6196], ["V", "1a", 0.4956, 0.4832, 0.5288], ["O", "1a", 0.0875, 0.4162, 0.8232], ["O", "1a", 0.1943, 0.8843, 0.3428], ["O", "1a", 0.409, 0.67, 0.8301], ["O", "1a", 0.5571, 0.2015, 0.3492], ["O", "1a", 0.6678, 0.0831, 0.8301], ["O", "1a", 0.8714, 0.5618, 0.3522]], "relaxed_in": "r²SCAN+U (U = 1.7 eV on Mn, 1 eV on Cr and 1 eV on V)", "starting_structure": "a calculated one from the Alexandria database"}, "ground_state": {"method": "r²SCAN+U", "program": "dft", "energy_above_hull_meV_per_atom": 55, "magnetic_order": "ferrimagnetic"}, "notes_on_the_results": {"notes": ["In this calculation it is an insulator, with a gap of 0.27 eV. That is judged on a k-mesh, between whose points so narrow a gap may close.", "All of one atom's couplings add up to: Mn +146, Cr1 +42.6, Cr2 +70.7, V +58.8 meV. In such a sum each counts as positive where it favours this order. The model fades them out between 7 and 14 Å, and each sum is of the faded ones, though the chief couplings are given whole. In the model, parallel spins lie 56 meV per spin above this order, with the structure held.", "In the model this order is stable against every small turn, so no spiral, canting or other order lies lower.", "The magnons are from linear spin-wave theory without anisotropy, and long waves travel at 15 km/s in the fastest direction and 8.5 in the slowest.", "The response is on a k-mesh of 294 points, with a smearing of 0.05 eV.", "With the same couplings, quantum spins that all had one S would have mean-field and Curie–Weiss temperatures (S + 1)/S times as large as these classical ones. But the model's moments differ in size, and if the real spins do too, no such factor holds.", "For Cr, Mn, Fe and Ni, r²SCAN's couplings are usually too strong (judging by Alaei et al., arXiv:2504.15764). Classical spins order too low, which partly hides that in the temperature."]}, "run_times": {"this_property": ["r²SCAN single point (10 atoms, 168 k-points, spin-polarised, light settings): 20 s on 16 vCPUs (AMD EPYC).", "r²SCAN single point with exchange couplings (10 atoms, 294 k-points, spin-polarised): 6.7 min on 16 vCPUs (Intel Xeon).", "UppASD, classical Heisenberg Monte Carlo temperature scan with the model's ground state and spin waves (4 spins and 947 couplings per cell, supercells of some thousands of spins): 3.9 min on 2 vCPUs (AMD EPYC).", "Together these used 2.0 vCPU-hours."]}}